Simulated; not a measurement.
{"formula": "Sc3TiAl8", "space_group": "R3m", "property": "Bader charges", "method": {"name": "r²SCAN, with Bader's analysis of the density", "program": "our DFT code", "known_error": "In our tests on over 100 crystals, our DFT code's and VASP's mean charges of an element differed by 0.01 e in the median, and by about 0.3 e at most, in perchlorates, where our DFT code's match a calculation with all the electrons."}, "notes": ["Sites are numbered by element in the order of the structure's list, and are given only where an element's atoms differ by 0.05 e or more.", "A Bader charge is not an oxidation state: in a salt it's usually smaller, and in an alloy it also counts how the atoms share the space.", "Our own script averages the atoms' charges, and gives any maximum of the density on a bond between two like atoms of a non-metal or metalloid to those atoms.", "Electrons between the atoms, as in an electride, count as an atom's unless the density has a maximum there."], "caution": "The crystal's structure or ground state is in some doubt; see the notes after the results.", "structure": {"cell": {"a": 5.287, "c": 25.936}, "sites": [["Sc", "3a", 0, 0, 0], ["Sc", "3a", 0, 0, 0.1259], ["Sc", "3a", 0, 0, 0.5025], ["Ti", "3a", 0, 0, 0.6259], ["Al", "3a", 0, 0, 0.3134], ["Al", "3a", 0, 0, 0.8135], ["Al", "9b", 0.1664, 0.8336, 0.898], ["Al", "9b", 0.1672, 0.8328, 0.3956]], "relaxed_in": "r²SCAN", "starting_structure": "a calculated one from the Alexandria database"}, "values": {"mean_charges_e": {"Sc": 1.36, "Ti": 0.9, "Al": -0.62}, "charges_of_unlike_sites_e": {"Al1": -0.61, "Al2": -0.66, "Al3": -0.61, "Al4": -0.63}, "mean_basin_volumes_Å3": {"Sc": 12.6, "Ti": 14.9, "Al": 19.6}}, "ground_state": {"method": "r²SCAN", "program": "our DFT code", "energy_above_hull_meV_per_atom": 30, "magnetic_order": "ferromagnetic", "kind_of_order_is_decided_in_this_method": false}, "notes_on_the_results": {"notes": ["The remaining notes are on the crystal's structure and ground state.", "The magnetic order is undecided, since the lowest states are too close to rank with confidence. DFT often gives a metal weak moments that the real one lacks, so this one's may not be real."]}, "run_times": {"this_property": ["Our DFT code, r²SCAN single point with Bader charges (12 atoms, 512 k-points, spin-polarised): 47 s on 16 vCPUs (AMD EPYC)."]}}